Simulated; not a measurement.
{"formula": "RbBa4F10", "space_group": "I4/mmm", "property": "magnetic ordering temperature, exchange couplings and magnons", "method": {"name": "r²SCAN linear response, with a classical Monte Carlo", "program": "The DFT code and UppASD 6.0.2"}, "notes": ["These values belong to the calculated collinear order, which may well not be the real one, and another order would have others.", "The spins are turned slightly, with all the electrons free to relax, and the energy is mapped on E = −Σ J e·e over pairs of unit vectors, so a positive J favours parallel spins.", "The model leaves out anisotropy, which can hold a collinear order against a small gain.", "The Curie–Weiss temperature is much rougher than an ordering temperature, and can have the wrong sign where couplings compete.", "A coupling's neighbours are the number of such pairs that an atom of its first site has, on average.", "An element's sites are numbered as they come in the structure.", "The remaining notes are on the crystal's structure and ground state.", "r²SCAN can give a metal moments that are too large, or that the real one lacks, and can choose the wrong order."], "caution": "Some of these results are doubtful; see the notes after them.", "structure": {"cell": {"a": 4.372, "c": 32.151}, "sites": [["Rb", "2a", 0, 0, 0], ["Ba", "4e", 0, 0, 0.2017], ["Ba", "4e", 0, 0, 0.3949], ["F", "4d", 0, 0.5, 0.25], ["F", "8g", 0, 0.5, 0.0575], ["F", "8g", 0, 0.5, 0.1535]], "relaxed_in": "r²SCAN", "starting_structure": "a calculated one from the Alexandria database"}, "values": {"neel_temperature_K": null, "mean_field_temperature_K": null, "curie_weiss_temperature_K": 170, "model_keeps_the_order": false, "magnon_bandwidth_meV": null, "mean_spins_with_what_they_induce_μB": {"F2": 0.25}, "chief_couplings": [{"pair": "F2–F2", "distance_Å": 3.09, "neighbours": 2, "spins": "parallel", "J_meV": 21.3}, {"pair": "F2–F2", "distance_Å": 3.09, "neighbours": 2, "spins": "parallel", "J_meV": 1.8}, {"pair": "F2–F2", "distance_Å": 3.7, "neighbours": 1, "spins": "opposed", "J_meV": 0.05}, {"pair": "F2–F2", "distance_Å": 4.37, "neighbours": 4, "spins": "parallel", "J_meV": -0.6}, {"pair": "F2–F2", "distance_Å": 5.73, "neighbours": 2, "spins": "opposed", "J_meV": 0.44}, {"pair": "F2–F2", "distance_Å": 5.73, "neighbours": 2, "spins": "opposed", "J_meV": 0.08}]}, "ground_state": {"method": "r²SCAN", "program": "dft", "energy_above_hull_meV_per_atom": 56, "magnetic_order": "antiferromagnetic", "kind_of_order_is_decided_in_this_method": false}, "notes_on_the_results": {"notes": ["No d or f shell in it has a moment of over 0.25 μB, so the model takes the atoms with the largest moments for its spins. Such moments needn't act as rigid spins, so its temperatures may be far off.", "An oxide or a halide without a gap is often a false metal, whose couplings can be far from the real crystal's.", "In this calculation it is a metal.", "All of one atom's couplings add up to: F2 +43.0 meV. In such a sum each counts as positive where it favours this order. The model fades them out between 12 and 24 Å, and each sum is of the faded ones, though the chief couplings are given whole. Pairs that the crystal's symmetry relates have different couplings in this order, which no Heisenberg model on a rigid lattice would give. One cause may be that the order strains the cell, so that the pairs' lengths differ from those listed by up to 0.07 Å. The couplings are therefore averaged, and then add up to: F2 +43.0 meV. In the model, parallel spins lie 0.40 meV per spin below this order, with the structure held.", "Cooled in UppASD, the model ends in a spiral or canted state, 0.40 meV per spin below this order. That gain is 1.8% of the cooled state's energy. In that state the F2–F2 pairs at 4.82 Å that are opposed in this order have a mean cosine of +1.00, and the F2–F2 pairs at 5.73 Å that are opposed in this order have a mean cosine of +1.00. That is for the averaged couplings. With those that were calculated, a small turn lowers this order's energy.", "In a classical Monte Carlo (UppASD) the cooled state orders at 76 K, against 170 K in mean field. Since that state isn't the collinear order that was calculated, neither of its temperatures is given as a value. In one direction its order has next to no stiffness, since its layers or chains are hardly coupled or since couplings cancel, and a lone layer or chain of such spins never quite orders. So the Monte Carlo's figure is only an estimate: the temperature at which the order spreads across the finite sample that was simulated, or across one of its layers. Whether and where the real crystal orders would depend on its anisotropy and on quantum fluctuations, which are left out.", "The response is on a k-mesh of 216 points, with a smearing of 0.1 eV.", "A metal's distant couplings converge slowly. In our test on 142 metals of up to 16 atoms, by the force theorem, a k-mesh 1.5 times as fine, with the couplings faded out by 36 Å, changed the mean-field temperature by a median 1%. It changed those stiffnesses and magnon speeds that we would give as values by a median 3%, and one in ten by over 14%, and it reversed the order's stability against small turns in 9 of the metals.", "The remaining notes are on the crystal's structure and ground state.", "The magnetic order is undecided, since the lowest states are too close to rank with confidence.", "A distortion to a lower symmetry strains the crystal by up to 2.2%, which is averaged out in the structure that is given.", "The ground state's Fermi level lies about 0.2 eV below a gap of about 7.1 eV, with 1 hole between them for every 15 atoms. The crystal's carriers and moments are those of holes in its anions' p bands. A functional without exact exchange spreads such holes too far, and so can a hybrid on the same symmetric structure. A real crystal would probably trap them, on single anions or in bonds between two, and not be a magnetic metal."]}, "run_times": {"this_property": ["r²SCAN single point (30 atoms, 36 k-points, spin-polarised, light settings): 19 s on 16 vCPUs (Intel Xeon).", "r²SCAN single point with exchange couplings (30 atoms, 216 k-points, spin-polarised): 8.7 min on 16 vCPUs (Intel Xeon).", "UppASD, classical Heisenberg Monte Carlo temperature scan with the model's ground state (8 spins and 3,076 couplings per cell, supercells of some thousands of spins): 11 min on 2 vCPUs (AMD EPYC).", "Together these used 2.8 vCPU-hours."]}}